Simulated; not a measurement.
{"formula": "BaCa3Cu", "space_group": "Pm-3m", "property": "orbital make-up of the electronic states", "method": {"name": "r²SCAN, with Löwdin's projections of the states", "program": "our DFT code", "known_error": "In our tests on 61 crystals, our DFT code and VASP agreed within 0.05 eV on a centre and 1 point on a share nine times in ten, but another choice of orbitals often changes a share by 10 to 60% of itself, and typically moves a centre by 0.1 eV, or by 0.3 for an early metal's d and 0.7 for a metal's p."}, "notes": ["Our DFT code projects the states on free atoms' orbitals, made orthogonal by Löwdin's method, and our own script averages over energy, so counts and shares are approximate.", "A shell's centre is the mean energy of the middle 80% of its filled states, over all its element's atoms, and its marks are the means around their 10% and 90% points. Its count includes its share of the bonds, so a formally empty shell has one too.", "Energies are from the Fermi level, and states are counted down to −12 eV, or −17 for Ba 5p. A shell may have gaps between its marks, so its centre is a mean and needn't be a level. Weight in a distant band can pull a mark far out, and the centre too.", "Densities of states are of both spins, and are converged to about 5%, except beside narrow peaks and in dips. Those at the Fermi level are averaged over about 0.1 eV, so beside a steep edge they take in its tail.", "The rest of the states lies in shells that aren't named, such as most elements' outer s, or in no orbital, as between the atoms. Most metals' empty p shells aren't projected on, so their neighbours' counts and shares take in part of that weight.", "The empty d shells of Ba and Ca are projected on for the shares, and not for the counts.", "The d shells of Ba and Ca are wide enough to take in part of the neighbours' states, so their weight at the Fermi level can be too high.", "These states are calculated without spin–orbit coupling, which would split Ba 5p.", "The remaining notes are on the crystal's structure and ground state.", "r²SCAN can give a metal moments that are too large, or that the real one lacks, and can choose the wrong order."], "structure": {"cell": {"a": 5.846}, "sites": [["Ba", "1a", 0, 0, 0], ["Ca", "3c", 0, 0.5, 0.5], ["Cu", "1b", 0.5, 0.5, 0.5]], "relaxed_in": "r²SCAN", "starting_structure": "a calculated one from the Alexandria database"}, "values": {"filled_shells": {"Ba 5p": {"electrons_per_atom": 6.0, "centre_eV": -14.75, "lower_mark_eV": -14.8, "upper_mark_eV": -14.7}, "Cu 3d": {"electrons_per_atom": 9.9, "centre_eV": -3.1, "lower_mark_eV": -3.2, "upper_mark_eV": -3.0}}, "states_at_the_fermi_level_per_eV_per_atom": 0.66, "mean_states_per_eV_per_atom_in_ranges_from_the_fermi_level": {"−1.5 to 0 eV": 0.65, "−0.3 to 0 eV": 0.57, "0 to 0.3 eV": 0.9, "0 to 1.5 eV": 1.3}, "shares_at_the_fermi_level_percent": {"Ca 3d": 36, "Ba 5d": 29, "Cu 3d": 1, "the rest": 34}, "states_at_the_fermi_level_per_eV_per_atom_of_its_element": {"Ba 5d": 0.96, "Ca 3d": 0.4, "Cu 3d": 0.039}}, "ground_state": {"method": "r²SCAN", "program": "our DFT code", "energy_above_hull_meV_per_atom": 41, "magnetic_order": "ferromagnetic"}, "notes_on_the_results": {"notes": ["Within 1.5 eV of the Fermi level the density of states, per eV and atom and averaged over about 0.1 eV, is highest (1.85) at +0.70 eV. Within 1.5 eV of the Fermi level it is lowest (0.47) at the lower end of that range."]}, "run_times": {"this_property": ["Our DFT code, r²SCAN single point with density of states, 6 runs (5 atoms, 11×11×11 k-mesh for the density of states, spin-polarised): from 42 s (6×6×6 k-mesh) to 63 s (9×9×9 k-mesh) on 4 vCPUs (AMD EPYC), summing to 5.3 min.", "Of these, the runs added for the analysis of the shells (methods run: r²SCAN) used 10 vCPU-minutes.", "Of these, the runs added for the analysis of the Fermi level (methods run: r²SCAN) used 11 vCPU-minutes.", "A calculation may also rest on runs that weren't added for it."]}}